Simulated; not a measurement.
{"formula": "CaZn2", "space_group": "Imma", "property": "relaxed structure and ground state", "method": {"name": "optB88-vdW", "program": "VASP 6.6.1", "in_general": "The crystal is relaxed with density functional theory in VASP, a plane-wave PAW code, using optB88-vdW, a nonlocal van der Waals functional, with spin. DFT starts from a learned potential's guess (PET-MAD or PET-OMat) where that lies near the starting structure, and from the starting structure too where the guess goes far. A few collinear magnetic orders are tried wherever a moment survives, and the relaxation keeps the starting symmetry unless such an order lowers it. All this is at 0 K, for perfectly ordered crystals, without zero-point energy, spin–orbit coupling or a Hubbard U. VASP gives the energies, forces and stresses, and our own optimiser moves the atoms and the cell, with the stress corrected for the finite cutoff."}, "values": {"volume_Å3_per_atom": 20.8, "density_g_per_cm3": 4.55, "formation_energy_eV_per_atom": -0.377, "band_gap_eV": 0.0, "magnetic_order": "none"}, "structure": {"cell": {"a": 4.54, "b": 7.299, "c": 7.533}, "sites": [["Ca", "4e", 0, 0.25, 0.0491], ["Zn", "8h", 0, 0.0588, 0.6641]], "relaxed_in": "optB88-vdW", "starting_structure": "a calculated one from the Materials Project", "before_relaxation": {"space_group": "Imma", "cell": {"a": 4.549, "b": 7.343, "c": 7.431}, "sites": [["Ca", "4e", 0, 0.25, 0.0527], ["Zn", "8h", 0, 0.0642, 0.6635]]}}, "notes_on_the_results": {"notes": ["Relaxed CaZn₂: space group Imma, 6 atoms in the primitive cell, 20.80 Å³ per atom, 4.55 g/cm³", "Neighbours: Ca has 12 Zn at 3.11 to 3.31 Å and 4 Ca (2 at 3.72 and 2 at 3.78 Å). Zn has 4 Zn (2 at 2.61, 1 at 2.62 and 1 at 2.79 Å) and 6 Ca at 3.11 to 3.31 Å.", "Formation energy: −0.377 eV per atom, from fcc Ca (space group Fm-3m) and hcp Zn (space group P6_3/mmc).", "Magnetism: no moments. No lower state came from starting with parallel spins.", "Band gap (optB88-vdW): none, so it is a metal. The density of states at the Fermi level, averaged over about 0.1 eV, is 0.55 per eV per atom."]}, "run_times": {"this_calculation": ["VASP, optB88-vdW single point, 4 runs (6 atoms): from 30 s (45 k-points, spin-polarised, light settings) to 77 s (360 k-points) on 16 vCPUs, summing to 3.2 min.", "The learned potential PET-OMat, finite-difference Hessian to precondition DFT's relaxation, 2 runs (6 atoms): 7 s each on 4 vCPUs (Intel Xeon).", "VASP, optB88-vdW relaxation, 2 runs (6 atoms): 2.6 min (160 k-points, 4 steps) and 4.3 min (360 k-points, 5 steps) on 16 vCPUs.", "VASP, optB88-vdW single point with band energies (6 atoms, 360 k-points, bands at 145 k-points): 2.8 min on 16 vCPUs (Intel Xeon).", "Together these used 3.5 vCPU-hours."]}}